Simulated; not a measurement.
{"material": "amorphous SiO₂/largely crystalline HfO₂ with an oxide layer of 50% Hg and 50% Sn", "family": "dipole layers between amorphous silica and largely crystalline hafnia", "design": {"dopant": "Hg", "codopant": "Sn", "share": 50}, "added_cations_1e14_per_cm2": {"Hg": 3.63, "Sn": 3.63}, "method": "Learned potentials made this structure. NEP89 quenched the two films, and PET-MAD relaxed them, and then, with every mass set to 25 u, melted the middle of the stack at 5000 K, held it at 3200 K for 4.5 ps, cooled it to 1400 K in 9 ps and then to 100 K, and relaxed it. r²SCAN at 500 eV (PAW, Γ point, dipole correction) then relaxed it for up to 12 steps, towards 0.12 eV/Å. Atoms tagged 0 stayed where the potentials put them, and those tagged 2 moved as one body. The undoped stacks' and crystalline oxides' values were calculated beforehand in the DFT code, with the same PAW files. A threshold shift is the vacuum step of a blank, which is the same stack with a layer of HfO₂, less this stack's.", "check_against_measurements": "This method missed its check: for six elements, differences between mean shifts were 0.32 V off, where 0.25 was allowed and predicting no change gives 0.44. That supports a large change's direction, and not its size. The other quantities are unchecked. No measured shift was compared for Hg. No measured shift was compared for Sn.", "limits": "There is no silicon channel, gate metal or fixed charge, and the layer was put at the interface by hand. The potentials have no explicit long-range electrostatics. PET-MAD's energies favour large dipoles more than r²SCAN's do, so it probably exaggerates differences between layers. The slab's free faces can set its gap. The melt's height is fixed by an assumed volume for each oxide, which the added thickness mostly repeats.", "note": "This is one small glass. Its step scatters from glass to glass by 0.6 to 1.2 V, depending on the layer, so only the mean of many is a prediction. A state's shares are as the DFT code divides it among the atoms, and another division would give other shares.", "zero_of_the_shifts": "The blank only adds HfO₂ to HfO₂, which should shift nothing, yet its vacuum step lies 0.26 ± 0.05 V from that of the stack with no layer, for an unknown cause. So the zero of these shifts is unsure by about that much, and those from the blank were mostly more negative than the measured ones.", "threshold_shift_of_all_cells_V": {"mean": -0.387, "standard_error": 0.074, "cells": 104, "mean_from_the_stack_with_no_layer": -0.126}, "r2SCAN": {"vacuum_step_hafnia_less_silica_eV": -1.402, "slab_gap_eV": 2.653, "highest_filled_state_shares": {"O": 0.84, "Si": 0.0, "Hf": 0.02, "Sn": 0.01, "Hg": 0.13}, "lowest_empty_state_shares": {"O": 0.55, "Si": 0.02, "Hf": 0.03, "Sn": 0.08, "Hg": 0.33}, "threshold_shift_V": -0.098, "largest_force_left_eV_per_angstrom": 0.107, "dopants": {"Hg": {"effective_coordination_number": 2.85, "oxygen_bond_angstrom": 2.119, "share_of_its_oxygens_on_Si": 0.4, "share_of_its_oxygens_on_Hf": 0.6}, "Sn": {"effective_coordination_number": 4.78, "oxygen_bond_angstrom": 2.006, "share_of_its_oxygens_on_Si": 0.24, "share_of_its_oxygens_on_Hf": 0.65}}, "Si_O_Si_bridges": 43, "oxygens_on_one_Si": 10, "O_O_bonds": 0}, "structure_from_the_learned_potentials": {"cell_angstrom": [10.5, 10.5, 29.0], "elements": "O Si O O O O Si O O O Si O O O Si O O Si O Si O Si O O O Si O Si Si O Si Si O O O O Si O O O O O Si O O O O O Si Si Si Si O O O O O O O O Si O O Si Si Si O O Si O Si O O Hf O Hf Hf Hf Hf O Hf O Hf Hf O O Hf O Hf O Hf O Hf O O Hf O O O Hf O Hf O O O O O O O O O O Hf O O O O O O O O O O O Hf Hf Hf O Hf O O Hf O O O O Hf O Hf O Hf O O O O Sn O O O O Hg O O O Sn Hg Sn O O Sn O O Hg Hg", "tags": "01010000100110100100010101110100001000111101111011010101101111101001001111221122122112121211222211111221222112212122211112221221111212111222212111111111111111111111", "positions_angstrom": [[2.121, 7.28, 5.118], [6.771, 8.991, 9.733], [10.264, 1.556, 7.853], [4.879, 4.354, 15.981], [2.691, 8.242, 7.607], [8.355, 8.876, 6.672], [4.831, 10.38, 6.001], [0.05, 10.174, 5.892], [6.11, 9.57, 14.52], [6.27, 8.581, 8.24], [0.687, 0.964, 6.629], [0.379, 0.109, 10.648], [1.579, 2.702, 9.658], [10.127, 7.461, 5.489], [1.804, 8.402, 12.823], [0.096, 8.623, 7.904], [5.405, 4.219, 6.267], [5.598, 6.199, 9.957], [1.073, 3.748, 7.457], [0.381, 2.865, 8.612], [3.674, 9.359, 5.423], [9.301, 3.1, 11.098], [3.021, 3.514, 5.594], [8.807, 9.556, 12.219], [0.8, 4.905, 5.134], [2.107, 8.986, 16.025], [8.99, 7.918, 14.325], [4.279, 3.072, 15.106], [0.868, 6.426, 5.701], [2.334, 4.721, 11.137], [1.425, 3.586, 5.882], [3.498, 0.993, 8.224], [4.831, 1.484, 5.527], [4.603, 10.494, 7.594], [5.757, 9.92, 10.586], [6.742, 6.724, 6.51], [9.913, 8.779, 6.442], [4.023, 2.496, 7.826], [3.042, 0.492, 9.724], [0.217, 3.314, 11.863], [0.293, 8.035, 12.396], [8.501, 6.746, 12.006], [6.857, 8.356, 6.754], [4.102, 6.572, 10.395], [2.564, 7.075, 12.303], [9.622, 3.454, 9.511], [6.343, 5.153, 10.928], [1.055, 6.288, 7.32], [2.592, 6.327, 10.86], [9.22, 8.03, 12.706], [1.317, 7.613, 8.21], [9.232, 10.482, 10.896], [0.813, 2.128, 5.479], [8.773, 1.536, 11.155], [2.126, 0.716, 7.372], [2.38, 9.708, 12.019], [2.307, 1.84, 11.828], [6.137, 9.443, 5.758], [8.324, 4.084, 11.918], [1.59, 7.064, 9.753], [2.004, 0.434, 11.002], [7.752, 3.792, 15.158], [3.671, 9.443, 16.253], [5.452, 5.758, 6.881], [7.449, 5.45, 12.096], [3.242, 7.932, 6.089], [4.287, 6.706, 6.274], [6.603, 7.457, 10.282], [4.372, 2.923, 6.283], [5.309, 5.519, 8.487], [1.686, 3.226, 11.204], [8.291, 9.698, 9.772], [9.539, 1.727, 18.103], [7.825, 5.894, 18.593], [2.582, 3.435, 21.861], [4.333, 4.849, 22.347], [4.536, 5.627, 17.982], [9.472, 3.143, 19.761], [4.332, 10.097, 22.36], [6.087, 5.961, 22.067], [6.162, 8.582, 19.796], [9.581, 3.432, 21.865], [0.832, 4.847, 22.347], [2.59, 8.668, 19.816], [5.119, 6.808, 16.185], [2.582, 0.709, 22.064], [9.657, 8.34, 19.773], [4.331, 8.723, 23.832], [0.773, 0.568, 18.526], [7.828, 3.474, 23.82], [4.21, 0.868, 17.863], [7.767, 6.248, 16.566], [9.583, 2.181, 23.449], [2.582, 8.683, 21.877], [4.329, 3.477, 23.818], [0.833, 10.095, 22.36], [0.604, 5.191, 16.545], [9.709, 6.782, 18.382], [0.877, 4.668, 19.951], [1.218, 6.218, 18.336], [2.101, 2.146, 17.802], [7.834, 4.847, 22.35], [0.832, 6.281, 23.878], [7.697, 9.896, 20.076], [4.333, 1.038, 23.877], [6.08, 3.437, 21.863], [6.08, 8.685, 21.877], [3.21, 6.988, 18.844], [7.875, 4.587, 20.26], [0.833, 1.037, 23.879], [0.835, 3.476, 23.818], [6.616, 5.737, 13.447], [2.583, 7.428, 23.456], [4.287, 4.558, 20.065], [7.838, 6.281, 23.881], [9.582, 0.704, 22.069], [6.084, 0.71, 22.067], [0.817, 9.875, 20.253], [0.961, 7.412, 19.988], [7.816, 2.018, 19.932], [2.634, 10.206, 18.537], [9.584, 5.959, 22.063], [9.581, 8.681, 21.876], [4.332, 6.282, 23.876], [6.043, 3.082, 19.684], [7.831, 10.095, 22.363], [6.083, 2.185, 23.448], [9.663, 9.759, 18.355], [2.49, 3.322, 19.664], [0.104, 2.587, 15.516], [0.799, 2.074, 19.97], [2.583, 2.186, 23.446], [5.898, 6.934, 18.718], [2.581, 5.962, 22.062], [1.051, 10.222, 16.377], [4.385, 9.452, 20.362], [7.793, 0.454, 18.252], [7.833, 1.036, 23.882], [9.584, 7.428, 23.456], [0.833, 8.723, 23.832], [6.084, 7.43, 23.458], [6.199, 4.46, 18.233], [7.828, 8.721, 23.834], [5.498, 9.725, 18.119], [4.152, 2.036, 19.557], [6.516, 5.354, 15.353], [1.918, 8.599, 14.422], [2.666, 4.606, 17.89], [4.22, 1.804, 16.129], [9.006, 4.169, 18.04], [9.934, 6.423, 15.424], [7.897, 7.373, 20.056], [8.094, 1.119, 16.145], [7.54, 9.182, 16.974], [8.949, 2.951, 16.443], [5.75, 9.64, 12.559], [1.642, 3.469, 16.315], [2.77, 3.527, 14.739], [5.182, 2.714, 13.824], [5.659, 8.732, 16.275], [6.158, 1.679, 18.114], [1.584, 7.727, 16.924], [6.606, 1.509, 14.716], [9.466, 9.593, 15.855]]}, "structure_after_r2SCAN": {"cell_angstrom": [10.5, 10.5, 29.0], "elements": "O Si O O O O Si O O O Si O O O Si O O Si O Si O Si O O O Si O Si Si O Si Si O O O O Si O O O O O Si O O O O O Si Si Si Si O O O O O O O O Si O O Si Si Si O O Si O Si O O Hf O Hf Hf Hf Hf O Hf O Hf Hf O O Hf O Hf O Hf O Hf O O Hf O O O Hf O Hf O O O O O O O O O O Hf O O O O O O O O O O O Hf Hf Hf O Hf O O Hf O O O O Hf O Hf O Hf O O O O Sn O O O O Hg O O O Sn Hg Sn O O Sn O O Hg Hg", "tags": "01010000100110100100010101110100001000111101111011010101101111101001001111221122122112121211222211111221222112212122211112221221111212111222212111111111111111111111", "positions_angstrom": [[2.121, 7.28, 5.118], [6.775, 9.031, 9.708], [10.264, 1.556, 7.853], [5.016, 4.262, 15.678], [2.691, 8.242, 7.607], [8.355, 8.876, 6.672], [4.831, 10.38, 6.001], [0.05, 10.174, 5.892], [6.203, 9.545, 14.348], [6.27, 8.581, 8.24], [0.687, 0.964, 6.629], [0.407, 0.081, 10.621], [1.578, 2.655, 9.65], [10.127, 7.461, 5.489], [1.833, 8.338, 12.709], [0.096, 8.623, 7.904], [5.405, 4.219, 6.267], [5.63, 6.221, 9.933], [1.073, 3.748, 7.457], [0.381, 2.865, 8.612], [3.674, 9.359, 5.423], [9.336, 3.067, 11.092], [3.021, 3.514, 5.594], [8.829, 9.514, 12.154], [0.8, 4.905, 5.134], [2.177, 8.982, 15.854], [9.035, 7.82, 14.165], [4.415, 3.006, 14.775], [0.868, 6.426, 5.701], [2.375, 4.662, 11.087], [1.425, 3.586, 5.882], [3.498, 0.993, 8.224], [4.831, 1.484, 5.527], [4.603, 10.494, 7.594], [5.771, 10.032, 10.476], [6.742, 6.724, 6.51], [9.913, 8.779, 6.442], [4.023, 2.496, 7.826], [3.067, 0.477, 9.712], [0.251, 3.289, 11.854], [0.332, 8.023, 12.22], [8.607, 6.69, 11.817], [6.857, 8.356, 6.754], [4.14, 6.534, 10.412], [2.577, 6.98, 12.281], [9.636, 3.453, 9.514], [6.473, 5.138, 10.767], [1.055, 6.288, 7.32], [2.622, 6.267, 10.824], [9.271, 7.976, 12.557], [1.317, 7.613, 8.21], [9.262, 10.459, 10.855], [0.813, 2.128, 5.479], [8.812, 1.506, 11.15], [2.126, 0.716, 7.372], [2.439, 9.641, 11.937], [2.324, 1.788, 11.817], [6.137, 9.443, 5.758], [8.349, 4.033, 11.903], [1.625, 7.033, 9.733], [2.028, 0.395, 10.974], [7.922, 3.842, 14.911], [3.745, 9.442, 15.974], [5.452, 5.758, 6.881], [7.529, 5.433, 11.967], [3.242, 7.932, 6.089], [4.287, 6.706, 6.274], [6.562, 7.526, 10.324], [4.372, 2.923, 6.283], [5.309, 5.519, 8.487], [1.718, 3.177, 11.194], [8.31, 9.699, 9.728], [9.674, 1.707, 17.809], [7.952, 5.854, 18.339], [2.696, 3.364, 21.572], [4.447, 4.779, 22.058], [4.653, 5.567, 17.771], [9.61, 3.106, 19.477], [4.446, 10.026, 22.072], [6.201, 5.891, 21.778], [6.273, 8.541, 19.516], [9.695, 3.361, 21.576], [0.946, 4.776, 22.058], [2.702, 8.611, 19.523], [5.192, 6.753, 15.985], [2.696, 0.639, 21.776], [9.786, 8.294, 19.489], [4.445, 8.652, 23.544], [0.892, 0.518, 18.235], [7.942, 3.403, 23.531], [4.308, 0.815, 17.545], [7.844, 6.276, 16.339], [9.697, 2.11, 23.16], [2.696, 8.613, 21.588], [4.443, 3.407, 23.529], [0.948, 10.024, 22.072], [0.804, 5.181, 16.266], [9.838, 6.738, 18.109], [0.987, 4.606, 19.68], [1.335, 6.151, 18.116], [2.227, 2.097, 17.5], [7.948, 4.776, 22.062], [0.946, 6.211, 23.589], [7.794, 9.864, 19.786], [4.447, 0.968, 23.588], [6.194, 3.366, 21.574], [6.194, 8.614, 21.588], [3.333, 6.899, 18.628], [8.002, 4.526, 19.976], [0.947, 0.966, 23.59], [0.949, 3.405, 23.529], [6.665, 5.796, 13.274], [2.697, 7.358, 23.168], [4.417, 4.497, 19.789], [7.952, 6.21, 23.592], [9.696, 0.633, 21.781], [6.199, 0.639, 21.778], [0.925, 9.816, 19.96], [1.074, 7.352, 19.752], [7.947, 1.974, 19.618], [2.747, 10.184, 18.278], [9.698, 5.889, 21.774], [9.695, 8.61, 21.587], [4.446, 6.212, 23.588], [6.163, 3.013, 19.393], [7.945, 10.024, 22.074], [6.197, 2.114, 23.159], [9.778, 9.723, 18.075], [2.616, 3.244, 19.388], [0.272, 2.594, 15.218], [0.926, 2.024, 19.686], [2.697, 2.115, 23.158], [6.015, 6.848, 18.505], [2.695, 5.891, 21.773], [1.122, 10.231, 16.138], [4.488, 9.396, 20.086], [7.94, 0.438, 17.978], [7.947, 0.965, 23.594], [9.698, 7.357, 23.168], [0.947, 8.652, 23.544], [6.198, 7.36, 23.169], [6.334, 4.385, 17.946], [7.942, 8.651, 23.545], [5.512, 9.616, 17.854], [4.267, 1.99, 19.256], [6.61, 5.336, 15.157], [1.896, 8.505, 14.302], [2.792, 4.539, 17.631], [4.328, 1.75, 15.806], [9.165, 4.151, 17.757], [10.026, 6.346, 15.22], [8.024, 7.346, 19.771], [8.252, 1.127, 15.836], [7.612, 9.205, 16.732], [9.121, 2.943, 16.152], [5.76, 9.69, 12.433], [1.823, 3.444, 16.015], [2.914, 3.499, 14.408], [5.313, 2.612, 13.494], [5.728, 8.679, 16.048], [6.257, 1.584, 17.825], [1.696, 7.783, 16.843], [6.797, 1.552, 14.426], [9.554, 9.538, 15.611]]}, "run_times": ["melt and quench of 2 cells with the learned potential PET-MAD, 64 runs (164 atoms): 2,399 to 5,592 s each on 4 vCPUs (AMD EPYC, Intel Xeon).", "r²SCAN relaxation, 123 runs (164 atoms): 128 to 1,615 s each on 16 vCPUs (AMD EPYC, Intel Xeon).", "HSE06 single point, 4 runs (164 atoms): 412 to 1,012 s each on 16 vCPUs (AMD EPYC, Intel Xeon)."]}